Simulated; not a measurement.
{"formula": "Sr3CaCu4O8", "space_group": "Pmmm", "property": "surface energy and band edges", "of": {"face": "(0 1 0)", "termination": "half a plane of Cu4O4, with Sr3CaO4 at 1.95 Å beneath it as cut"}, "method": {"name": "r²SCAN on a slab, with HSE06 for the band edges that are marked so", "program": "dft", "known_error": "Magnets with a gap are untested, and on ten faces of other crystals ionisation energies were on average 0.8 eV too low in r²SCAN and 0.4 eV off in HSE06, and up to 1.7 and 1.1 too low."}, "notes": ["The slab was started in the crystal's magnetic order, and no other was tried at the face.", "The band edges given are the crystal's own.", "The surface stress is rough: in our test on one face of a metal, it went from 0.8 to 1.9 N/m with the mesh and the thickness.", "The moments are sizes, for each element's outermost atoms, however deep those lie. Each is within a sphere whose radius is about 0.4 of its atom's shortest bond, so a change in that bond at the face changes the value by that alone.", "The cut leaves half of one plane on each side, and a face that ends in a whole plane can have very different values.", "The cut breaks 11.4 Sr–O (2.58 Å), 7.6 Cu–O (1.95 Å) and 3.8 Ca–O (2.58 Å) bonds per nm², for the two new faces together.", "The slab's atoms weren't shaken in DFT, so any distortion that orders the orbitals at the face may have been missed. In our tests with a U on six faces whose ions have a choice of orbitals, shaking lowered two surface energies, by 12 and 23%.", "The slab is bare and stoichiometric. A learned potential (PET-OMat) chose its cut and starting positions, from which r²SCAN relaxed it, with its middle held. A reconstruction may have been missed.", "The remaining notes are on the crystal's structure and ground state.", "r²SCAN can choose the wrong magnetic order, or give one to a crystal that really has none."], "caution": "Some of these results are doubtful; see the notes after them.", "values": {"surface_energy_J_per_m2": 1.08, "ionisation_energy_eV": 5.19, "electron_affinity_eV": 5.07, "ionisation_energy_hse06_eV": 5.16, "electron_affinity_hse06_eV": 2.98, "work_function_eV": 5.02, "gap_at_face_eV": 0.0, "tensile_surface_stress_averaged_over_directions_N_per_m": 2.4, "outer_atoms_move_out_from_slab_middle_A": {"Cu": -0.09, "O": {"least": -0.14, "greatest": 0.02}}, "moment_within_spheres_of_topmost_atoms_μB": {"Cu": 0.4}, "their_moment_within_spheres_in_the_crystal_μB": {"Cu": 0.46}}, "structure": {"cell": {"a": 3.372, "b": 3.901, "c": 15.558}, "sites": [["Sr", "1a", 0, 0, 0], ["Sr", "2q", 0, 0, 0.2527], ["Ca", "1c", 0, 0, 0.5], ["Cu", "2t", 0.5, 0.5, 0.1262], ["Cu", "2t", 0.5, 0.5, 0.3777], ["O", "1f", 0.5, 0.5, 0], ["O", "1h", 0.5, 0.5, 0.5], ["O", "2s", 0.5, 0, 0.1266], ["O", "2s", 0.5, 0, 0.3818], ["O", "2t", 0.5, 0.5, 0.2524]], "relaxed_in": "r²SCAN", "starting_structure": "a calculated one from the Materials Project", "slab": {"atoms": 160, "thickness_A": 19.5, "surface_cell": {"a": 6.74, "b": 15.56, "gamma": 90.0}}}, "ground_state": {"method": "r²SCAN", "program": "dft", "energy_above_hull_meV_per_atom": 17, "magnetic_order": "antiferromagnetic"}, "notes_on_the_results": {"notes": ["The slab has no gap. That may be because its faces have states of their own, but also because its d or f electrons have filled other orbitals than in the crystal, so all its values are doubtful.", "HSE06 was run on a mesh that is coarse for a slab with no gap, so its band edges are less sure.", "HSE06 changes the step in potential across the face by 1.0 eV, far more than usual, so its band edges are less sure.", "Another cut of this face gives 1.2 J/m², as the mean of its two sides.", "The remaining notes are on the crystal's structure and ground state.", "Without a U, the gap in r²SCAN of a compound with moments on an open d shell can be several times too narrow."]}, "run_times": {"this_property": ["The learned potential PET-OMat, first guess at the structure, which DFT may not use (32 atoms): 11 s on 4 vCPUs (AMD EPYC).", "The learned potential PET-OMat, screening and relaxations of candidate slabs, 6 runs: from 14 s (at most 96 atoms) to 7.2 min (at most 195 atoms, 8 faces) on 16 vCPUs (AMD EPYC), summing to 18 min.", "r²SCAN single point, 29 runs (spin-polarised): from 16 s (32 atoms, 16 k-points, cell with vacuum) to 19 min (224 atoms, 6 k-points, cell with vacuum) on 16 vCPUs (AMD EPYC), summing to 2.2 h.", "r²SCAN single point (224 atoms, 22 k-points, spin-polarised, cell with vacuum): 17 min on 32 vCPUs (Intel Xeon).", "r²SCAN relaxation in a fixed cell, 16 runs (spin-polarised, cell with vacuum): from 32 s (32 atoms, 25 k-points, 5 steps) to 26 min (160 atoms, 5 k-points, 7 steps) on 16 vCPUs, summing to 88 min.", "r²SCAN relaxation in a fixed cell (224 atoms, 5 k-points, spin-polarised, cell with vacuum, 6 steps): 13 min on 32 vCPUs (AMD EPYC).", "r²SCAN single point with band energies, 6 runs (spin-polarised): from 16 s (32 atoms, 50 k-points, bands at 1 k-point) to 46 min (224 atoms, 6 k-points, bands at 14 k-points, cell with vacuum) on 16 vCPUs (AMD EPYC), summing to 97 min.", "r²SCAN single point with band energies (32 atoms, 16 k-points, bands at 1 k-point, spin-polarised): 26 s on 4 vCPUs (AMD EPYC).", "HSE06 single point with band energies (32 atoms, 16 k-points, bands at 6 k-points, spin-polarised): 64 s on 16 vCPUs (AMD EPYC).", "HSE06 single point, 4 runs (spin-polarised, cell with vacuum): from 2.8 min (32 atoms, 16 k-points) to 24 min (96 atoms, 6 k-points) on 16 vCPUs (AMD EPYC), summing to 53 min.", "Together these used 119 vCPU-hours.", "These runs were for 6 cuts of its faces together."]}}